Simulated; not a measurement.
{"material": "amorphous Ti₀.₈Mg₀.₂O₁.₈ on GaN", "family": "amorphous insulators on GaN and silicon carbide", "design": {"channel": "GaN", "host": "Ti", "guest": "Mg", "share": 0.2, "nitrogen": 0}, "what": "one cell of amorphous Ti₀.₈Mg₀.₂O₁.₈", "formula": "Mg8Ti32O72", "method": "Quenched from the melt with the learned potential PET-MAD, which also gave the vibrations, and relaxed with its cell in r²SCAN (our DFT code). The gap with vibrations is from one snapshot, so its difference from the gap at rest is noisy. A gap is at Γ. It passes over one filled level for every 20 anions, and up to as many empty ones that are spread over fewer than ten atoms. Our DFT code is version 0.2.0, and VASP is version 6.6.1, in our patched build r10. PET-MAD gives forces in two ways, as the gradient of its energy and by a quicker direct prediction, which needn't agree with it. This cell was quenched with the gradient, and the glasses in the method's own check against measurements with the direct forces. The optical permittivity is from r²SCAN in VASP.", "check_against_measurements": {"summary": "Barriers for holes were compared with 18 photoemission values from three groups, mostly of simple oxides on GaN. A change of insulator within one group's values was 0.63 eV off, against 1.03 eV for predicting no change, but among the metal oxides alone it was hardly better than predicting no change. Barriers for electrons failed the same check (1.6 eV off, no better than no change), and oxynitrides, the interface's own dipole and the other properties are unchecked.", "properties": {"barrier for holes": {"bar": "missed, with an error in a change of 0.63 eV, where 0.5 was allowed and predicting no change gives 1.03", "least_change_taken_as_resolved": "0.65 eV"}}, "failed": {"barrier for electrons": "an error in a change of 1.63 eV, against a bar of 0.50 and 1.60 for predicting no change"}}, "known_limit": "Against 12 measured cases on GaN and SiC, ten of this method's conduction edges were within about 0.8 eV, as often high as low. MgO's was about 3 eV too low, and that of an oxide of Al and Ti 1.5 eV too high. So a change in the barrier for electrons between insulators was no better than predicting none.", "caveats": ["By our own rule, a cell is partly crystallised if its cations' strongest Bragg peak is over half a perfect crystal's. Glassy ones have 0.15 to 0.4 of it, and some lie between.", "The hybrid's gaps of these glasses can miss those of real films by about 2 eV either way. Silica's is 9.9 eV against a measured 8.9 (Afanas'ev and Stesmans, 2000), and MgO's barriers on GaN are 2.3 eV for holes and 0.1 for electrons, against a measured 1.2 and 2.8 (Supardan and colleagues, 2019)."], "quench_ps": 13.8, "partly_crystallised": false, "density_g_cm3": 3.359, "optical_permittivity_zz": 4.559, "gap_ev": {"r2scan": 3.312, "hse06": 4.503, "dielectric_dependent_pbe0": 4.977, "dielectric_dependent_pbe0_with_vibrations": 4.847}, "cations": {"Mg": {"anions_around": 4.75, "median_bond_angstrom": 2.044}, "Ti": {"anions_around": 5.375, "median_bond_angstrom": 1.925}}, "largest_force_left_ev_angstrom": 0.037, "structure_from_learned_potential": {"lattice_angstrom": [[11.255, 0.0, 0.0], [0.0, 11.255, 0.0], [0.0, 0.0, 11.255]], "sites_fractional": [["O", 0.9028, 0.5325, 0.5932], ["Ti", 0.025, 0.7492, 0.0014], ["Ti", 0.4518, 0.9658, 0.6737], ["Mg", 0.9252, 0.9669, 0.1831], ["Ti", 0.3168, 0.8249, 0.9104], ["O", 0.7815, 0.0574, 0.1156], ["O", 0.4817, 0.9125, 0.5044], ["O", 0.4182, 0.7095, 0.6309], ["Ti", 0.3099, 0.1436, 0.9214], ["O", 0.6391, 0.7528, 0.2373], ["O", 0.6201, 0.9393, 0.6925], ["Ti", 0.4278, 0.2242, 0.6929], ["Ti", 0.4392, 0.2497, 0.2068], ["O", 0.1579, 0.3993, 0.4843], ["O", 0.2868, 0.6958, 0.8194], ["O", 0.8211, 0.2349, 0.7193], ["O", 0.078, 0.2717, 0.6943], ["O", 0.357, 0.9822, 0.9846], ["O", 0.325, 0.2785, 0.5766], ["Mg", 0.7824, 0.6411, 0.8975], ["Ti", 0.7099, 0.1047, 0.268], ["Ti", 0.6228, 0.9046, 0.8689], ["Mg", 0.8001, 0.8929, 0.7147], ["Ti", 0.7074, 0.348, 0.7589], ["O", 0.9459, 0.8487, 0.3251], ["O", 0.3438, 0.4678, 0.3889], ["Ti", 0.4715, 0.5342, 0.3211], ["O", 0.5885, 0.8691, 0.0311], ["O", 0.9499, 0.6856, 0.131], ["Ti", 0.2698, 0.2811, 0.411], ["O", 0.1834, 0.7298, 0.0227], ["Ti", 0.1423, 0.9091, 0.6765], ["O", 0.4104, 0.168, 0.3575], ["O", 0.8185, 0.6591, 0.3781], ["O", 0.5244, 0.3968, 0.9996], ["O", 0.3312, 0.477, 0.7071], ["Ti", 0.8904, 0.9008, 0.4888], ["O", 0.3116, 0.4987, 0.9736], ["Ti", 0.7044, 0.3955, 0.2982], ["O", 0.4565, 0.8653, 0.8154], ["Ti", 0.376, 0.7746, 0.4912], ["O", 0.0301, 0.5411, 0.3564], ["Ti", 0.9612, 0.6818, 0.2939], ["Ti", 0.6772, 0.4257, 0.0052], ["O", 0.7197, 0.2705, 0.9364], ["O", 0.6723, 0.6095, 0.0309], ["O", 0.8637, 0.0572, 0.3335], ["O", 0.7782, 0.9759, 0.8656], ["Ti", 0.7628, 0.1142, 0.9624], ["Ti", 0.762, 0.5287, 0.5236], ["O", 0.9282, 0.1344, 0.9396], ["O", 0.6887, 0.4182, 0.6178], ["O", 0.7289, 0.8657, 0.4528], ["O", 0.1264, 0.7343, 0.3225], ["O", 0.2297, 0.5646, 0.2129], ["Ti", 0.4288, 0.4453, 0.8628], ["O", 0.0667, 0.9462, 0.5006], ["O", 0.8229, 0.4248, 0.4011], ["O", 0.176, 0.9158, 0.8474], ["O", 0.4064, 0.7426, 0.0253], ["O", 0.4423, 0.954, 0.2126], ["O", 0.953, 0.231, 0.4992], ["O", 0.169, 0.1659, 0.417], ["O", 0.0125, 0.2471, 0.2456], ["O", 0.4758, 0.6945, 0.3929], ["O", 0.5139, 0.118, 0.6054], ["O", 0.3887, 0.1857, 0.0544], ["Ti", 0.3051, 0.6138, 0.0776], ["Ti", 0.1314, 0.898, 0.3555], ["Ti", 0.5697, 0.7118, 0.101], ["O", 0.753, 0.4071, 0.1473], ["O", 0.1234, 0.5259, 0.683], ["O", 0.126, 0.7556, 0.6709], ["O", 0.9507, 0.6882, 0.8708], ["O", 0.0923, 0.0203, 0.2481], ["O", 0.6272, 0.5274, 0.378], ["Mg", 0.572, 0.6807, 0.71], ["Ti", 0.0431, 0.0325, 0.9089], ["Ti", 0.9482, 0.1709, 0.6524], ["Ti", 0.4953, 0.02, 0.0669], ["O", 0.5167, 0.5626, 0.8244], ["O", 0.5403, 0.3184, 0.7673], ["O", 0.6085, 0.0277, 0.3642], ["O", 0.2932, 0.9177, 0.6249], ["O", 0.1576, 0.1316, 0.9837], ["O", 0.3754, 0.0823, 0.7714], ["O", 0.7529, 0.4739, 0.8547], ["O", 0.7022, 0.2411, 0.3421], ["O", 0.5692, 0.1443, 0.166], ["O", 0.6964, 0.7632, 0.8141], ["Ti", 0.1916, 0.3802, 0.6537], ["Mg", 0.98, 0.4132, 0.4738], ["Mg", 0.6553, 0.0164, 0.5349], ["Ti", 0.6683, 0.7269, 0.4001], ["O", 0.3191, 0.2819, 0.8291], ["O", 0.5893, 0.0656, 0.934], ["O", 0.2484, 0.6608, 0.498], ["O", 0.5227, 0.3777, 0.2545], ["O", 0.9941, 0.9122, 0.0199], ["O", 0.0222, 0.0327, 0.7374], ["Ti", 0.4407, 0.0047, 0.3607], ["Mg", 0.9872, 0.6507, 0.6898], ["O", 0.292, 0.9019, 0.3845], ["O", 0.9028, 0.799, 0.6094], ["Mg", 0.153, 0.1812, 0.1599], ["Ti", 0.0037, 0.1503, 0.3613], ["Ti", 0.1915, 0.567, 0.3687], ["Ti", 0.2653, 0.6277, 0.6782], ["O", 0.2769, 0.2869, 0.2346], ["O", 0.6667, 0.6622, 0.5612], ["O", 0.8369, 0.0268, 0.585], ["O", 0.4586, 0.596, 0.17]]}, "structure_after_r2scan": {"lattice_angstrom": [[11.314, -0.042, -0.011], [-0.042, 11.244, 0.002], [-0.011, 0.002, 11.185]], "sites_fractional": [["O", 0.9015, 0.533, 0.5969], ["Ti", 0.0258, 0.7504, 0.0011], ["Ti", 0.4513, 0.9645, 0.6727], ["Mg", 0.9254, 0.9677, 0.183], ["Ti", 0.3159, 0.8267, 0.912], ["O", 0.7825, 0.0585, 0.1153], ["O", 0.4817, 0.9099, 0.5036], ["O", 0.4165, 0.7131, 0.6309], ["Ti", 0.3108, 0.1434, 0.9205], ["O", 0.6368, 0.7525, 0.238], ["O", 0.6203, 0.9392, 0.6921], ["Ti", 0.4282, 0.2228, 0.6914], ["Ti", 0.4396, 0.2484, 0.2061], ["O", 0.1568, 0.3993, 0.4832], ["O", 0.2868, 0.6973, 0.8196], ["O", 0.8209, 0.2347, 0.7217], ["O", 0.0764, 0.2727, 0.694], ["O", 0.3574, 0.9818, 0.9854], ["O", 0.3232, 0.277, 0.5769], ["Mg", 0.7825, 0.6423, 0.8986], ["Ti", 0.7108, 0.1052, 0.2688], ["Ti", 0.6235, 0.9058, 0.8678], ["Mg", 0.7998, 0.8895, 0.7146], ["Ti", 0.707, 0.347, 0.7602], ["O", 0.9462, 0.8493, 0.324], ["O", 0.3436, 0.4638, 0.3891], ["Ti", 0.4706, 0.5317, 0.3204], ["O", 0.5886, 0.8682, 0.0308], ["O", 0.9499, 0.6858, 0.1297], ["Ti", 0.2709, 0.2815, 0.4105], ["O", 0.1834, 0.7299, 0.0231], ["Ti", 0.1419, 0.9102, 0.6745], ["O", 0.4097, 0.1659, 0.357], ["O", 0.819, 0.6604, 0.3783], ["O", 0.5233, 0.3959, 0.0003], ["O", 0.3307, 0.4772, 0.7061], ["Ti", 0.8908, 0.9014, 0.4875], ["O", 0.3114, 0.499, 0.9717], ["Ti", 0.7036, 0.3965, 0.3002], ["O", 0.4571, 0.8647, 0.8152], ["Ti", 0.3752, 0.7729, 0.4873], ["O", 0.0288, 0.5419, 0.3588], ["Ti", 0.9625, 0.6826, 0.2939], ["Ti", 0.6754, 0.4262, 0.0057], ["O", 0.7183, 0.2709, 0.9368], ["O", 0.6701, 0.6098, 0.0309], ["O", 0.8642, 0.0561, 0.3343], ["O", 0.7791, 0.9763, 0.8646], ["Ti", 0.7658, 0.115, 0.9611], ["Ti", 0.7612, 0.5288, 0.5268], ["O", 0.9304, 0.1351, 0.9391], ["O", 0.6878, 0.415, 0.6167], ["O", 0.7301, 0.8658, 0.4545], ["O", 0.1257, 0.7348, 0.3217], ["O", 0.2281, 0.5618, 0.213], ["Ti", 0.4288, 0.4444, 0.8622], ["O", 0.0676, 0.9468, 0.4997], ["O", 0.8225, 0.4275, 0.4029], ["O", 0.1749, 0.9159, 0.8478], ["O", 0.4042, 0.7428, 0.0267], ["O", 0.4461, 0.9496, 0.2125], ["O", 0.9509, 0.2326, 0.4995], ["O", 0.167, 0.1678, 0.4158], ["O", 0.0111, 0.2481, 0.2441], ["O", 0.4741, 0.6916, 0.3925], ["O", 0.5132, 0.1165, 0.6032], ["O", 0.3921, 0.1839, 0.0528], ["Ti", 0.3033, 0.6133, 0.0773], ["Ti", 0.1314, 0.8991, 0.3541], ["Ti", 0.5675, 0.7116, 0.1006], ["O", 0.7519, 0.4083, 0.1486], ["O", 0.1233, 0.5258, 0.6822], ["O", 0.1286, 0.7561, 0.6689], ["O", 0.9505, 0.6904, 0.8703], ["O", 0.0911, 0.0216, 0.2468], ["O", 0.627, 0.5287, 0.3778], ["Mg", 0.57, 0.6839, 0.7103], ["Ti", 0.0447, 0.0328, 0.9091], ["Ti", 0.9468, 0.1705, 0.6532], ["Ti", 0.497, 0.0193, 0.067], ["O", 0.516, 0.5625, 0.8231], ["O", 0.5394, 0.3181, 0.7669], ["O", 0.6094, 0.0289, 0.366], ["O", 0.2924, 0.9231, 0.6246], ["O", 0.1594, 0.1315, 0.9848], ["O", 0.3788, 0.0823, 0.7726], ["O", 0.7519, 0.4749, 0.8548], ["O", 0.7052, 0.2413, 0.3439], ["O", 0.5697, 0.1438, 0.1672], ["O", 0.697, 0.7635, 0.8139], ["Ti", 0.1907, 0.3808, 0.6537], ["Mg", 0.9784, 0.4143, 0.4766], ["Mg", 0.6576, 0.0176, 0.5363], ["Ti", 0.6701, 0.7257, 0.4002], ["O", 0.3201, 0.2818, 0.829], ["O", 0.5919, 0.0644, 0.9344], ["O", 0.249, 0.6584, 0.4965], ["O", 0.5232, 0.3763, 0.257], ["O", 0.9943, 0.9128, 0.0206], ["O", 0.024, 0.0337, 0.7372], ["Ti", 0.4421, 0.0031, 0.3605], ["Mg", 0.9894, 0.652, 0.6903], ["O", 0.292, 0.9017, 0.3827], ["O", 0.9052, 0.8, 0.6099], ["Mg", 0.1511, 0.183, 0.1597], ["Ti", 0.0033, 0.1523, 0.3616], ["Ti", 0.1903, 0.5635, 0.3698], ["Ti", 0.2663, 0.6279, 0.6788], ["O", 0.2783, 0.2848, 0.2328], ["O", 0.6658, 0.6615, 0.5625], ["O", 0.8382, 0.0272, 0.5859], ["O", 0.4569, 0.5936, 0.1687]]}, "run_times": ["r²SCAN and HSE06 on the channel's crystal in our DFT code (4 atoms): 11 s on 16 vCPUs (Intel Xeon).", "melt and quench of the insulator on the channel with PET-MAD, 10 runs (289 atoms): 907 to 1,509 s each on 16 vCPUs (AMD EPYC, Intel Xeon).", "r²SCAN relaxation of the stack in our DFT code, 10 runs (379 atoms): 307 to 1,224 s each on 16 vCPUs (AMD EPYC, Intel Xeon).", "melt, quench and vibrations of the glass with PET-MAD, on its energy's gradient, 6 runs (112 atoms): 3,389 to 3,676 s each on 4 vCPUs (AMD EPYC).", "r²SCAN relaxation of the glass in our DFT code, 6 runs (112 atoms): 156 to 773 s each on 16 vCPUs (AMD EPYC).", "levels of the glass in our DFT code, once with HSE06 and twice with dielectric-dependent PBE0, 6 runs (112 atoms): 313 to 593 s each on 16 vCPUs (AMD EPYC, Intel Xeon)."]}